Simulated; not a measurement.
{"formula": "La2Ti2O7", "space_group": "P2_1", "property": "point defect", "of": {"defect": "F on O's site", "site": ["O", "2a", 0.4033, 0.7633, 0.0611]}, "method": {"name": "r²SCAN supercell at one k-point, searched from several starting structures in PBEsol, corrected for its size, and set against HSE06's band edges", "program": "VASP 6.6.1, with our DFT code for the band edges and the permittivity, and pydefect 0.10.1 for the correction", "known_error": "Twenty donors' levels were 0.15 eV from measured ones on average, but the seven deeper than 0.1 eV were 0.4 off and the worst 1.4; formation energies were 0.5 eV off for Schottky and Frenkel pairs, nearly all in halides, and a like calculation of neutral oxygen vacancies was 0.8 eV off."}, "notes": ["Only the nearest neighbours are listed, so longer bonds may be left out. An element's sites are numbered in the order in which the structure lists them. In such a compound of Ti, HSE06's gap may be too wide as well as too narrow, and the levels' depths err with it. The edges' error also passes into the formation energies of charged states, and of those with a shallow or localised carrier.", "The remaining notes are on the crystal's structure and ground state.", "In a wide-gap oxide of Ti, V, Nb, Ta, Mo or W, the gap in r²SCAN is typically 0 to 15% below the measured edge of absorption, by our tests."], "caution": "Some of these results are doubtful; see the notes after them.", "values": {"host_band_gap_eV": 4.48, "stable_charges": [1, 0], "further_charges_may_be_stable": true, "transition_levels": [{"charges": "+1/0", "above_valence_band_eV": 3.99, "below_conduction_band_eV": 0.49, "kind": "electron localised at the defect"}], "formation_energy_with_fermi_level_at_valence_band_top_eV": {"+1": -3.64, "0": 0.35}, "formation_energy_with_fermi_level_in_mid_gap_eV": -1.4, "growth_for_these_energies": {"favours_the_defect": "most", "chemical_potentials_from_elements_at_0_K_eV": {"F": -4.97, "O": -4.47}, "in_equilibrium_with": ["solid LaF₃ from the Materials Project", "solid La₅Ti₅O₁₇", "solid LaTi₂O₅ (structure by analogy)"]}, "unpaired_electrons": {"+1": 0, "0": 1}, "capture_of_a_carrier": {"charge_before": 0, "captures": "hole", "zero_phonon_line_eV": 3.99, "relaxation_energy_eV": 0.76, "mean_phonon_energy_meV": 78, "huang_rhys_factor": 9.7, "classical_barrier_to_nonradiative_capture_eV": 3.44, "emission_peak_if_radiative_eV": 3.23, "emission_width_at_300_K_eV": 0.6}}, "structure": {"cell": {"a": 7.784, "b": 5.564, "c": 13.078, "beta": 98.57}, "sites": [["La", "2a", 0.1474, 0, 0.0819], ["La", "2a", 0.2267, 0.5906, 0.4026], ["La", "2a", 0.2792, 0.0963, 0.6148], ["La", "2a", 0.3505, 0.5429, 0.8894], ["Ti", "2a", 0.0318, 0.5845, 0.6193], ["Ti", "2a", 0.0775, 0.0533, 0.8225], ["Ti", "2a", 0.4168, 0.5491, 0.1741], ["Ti", "2a", 0.4726, 0.0858, 0.379], ["O", "2a", 0.0334, 0.3308, 0.5178], ["O", "2a", 0.0297, 0.8959, 0.686], ["O", "2a", 0.0864, 0.7929, 0.9076], ["O", "2a", 0.1033, 0.3861, 0.7266], ["O", "2a", 0.1216, 0.2734, 0.9303], ["O", "2a", 0.1741, 0.6319, 0.1952], ["O", "2a", 0.2233, 0.0508, 0.3924], ["O", "2a", 0.2733, 0.6612, 0.5932], ["O", "2a", 0.3274, 0.0217, 0.8084], ["O", "2a", 0.3834, 0.2782, 0.1028], ["O", "2a", 0.4033, 0.7633, 0.0611], ["O", "2a", 0.4381, 0.4001, 0.3154], ["O", "2a", 0.476, 0.3302, 0.5197], ["O", "2a", 0.4897, 0.8919, 0.2704]], "relaxed_in": "r²SCAN", "starting_structure": "a measured one from the Crystallography Open Database"}, "ground_state": {"method": "r²SCAN", "program": "our DFT code", "energy_above_hull_meV_per_atom": 0, "magnetic_order": "none"}, "notes_on_the_results": {"notes": ["Charges from +1 to −1 were calculated, in a supercell of 88 atoms whose images lie 9.6 Å apart. There, at one mean-value k-point, away from Γ, VASP relaxed 34 defect structures with PBEsol, and then, with r²SCAN, the best at each charge that the defect held. A relaxation stops, often at its first step in the second functional, once it is predicted to gain under 4 meV more in the first or 8 meV in the second, and that gain is counted. One that runs out of steps may have up to 50 meV left. The size correction (after Kumagai and Oba) uses a static permittivity of 39 to 93 by axis. Each of three sites of O had its own search through the charges. The numbers here are for the site O11, on which the defect costs least in r²SCAN, to within 0.05 eV, at a charge of 0. Of the 14 sites that O has, only three were calculated.", "Aligned by the mean electrostatic potential, HSE06's valence-band top lies 0.69 eV below r²SCAN's, and its conduction-band bottom 0.50 eV above r²SCAN's, whose gap is 3.30 eV with the supercell's settings. Unless it is said below, a deep level stays put while those edges move, so its depth changes by that edge's shift.", "With r²SCAN, VASP also ran the states that are stable or nearly so in a larger supercell, of 176 atoms whose images lie 13.6 Å apart, but not every run there finished and came to rest. So they all keep the first cell's energies.", "At the level (+1/0) the electron is localised on a single Ti (one with 1 F and 5 O neighbours). Its energy is taken from the orbital that it fills, in the distorted cell with that orbital empty, since r²SCAN would spread it out, and moves with the conduction-band bottom from r²SCAN to HSE06. It isn't known whether the defect can turn negative, since no starting structure put a second electron into the first one's distortion.", "At a charge of +1, it has 1 Ti at 2.08 Å and 3 La at 2.54 to 2.70 Å, where O had 1 Ti at 1.89 Å and 3 La at 2.44 to 2.54 Å. At a charge of 0 the defect has the localised electron. 73% of its orbital is on one Ti, with 6% on another Ti nearby. The first Ti's 5 bonds to O, of 1.77 to 2.22 Å, change by between −0.03 and +0.10 Å, and its bond to F, of 2.08 Å, lengthens by 0.03 Å.", "At a charge of 0 the defect can capture a hole from the valence-band top, which frees 3.99 eV. The atoms then move, by 2.0 amu^½ Å in mass-weighted distance, and give 0.76 eV to phonons, so the emission peaks at 3.23 eV. Of that relaxation, 0.27 eV is the correction for the cell's size, mostly for the ions' polarisation beyond it. The motion and its forces are only those within the cell. By the forces that set off that motion, the phonons' mean energy is 78 meV, and so the Huang–Rhys factor is 9.7. That makes the band 0.57 eV wide at half its height in the cold, and 0.60 eV at 300 K. The two states' parabolas cross 3.4 eV up, which is the classical barrier to capture without light. Any error in HSE06's gap passes into these energies. Stiff modes rule the phonons' mean energy, so the Huang–Rhys factor is a lower bound. The hole is taken from its band's edge, though by this method it first traps itself in this crystal, by 0.61 eV, which would lower the zero-phonon line by as much. In our tests in GaN, this method's emission peaks were 0.15 to 0.9 eV too low.", "At a charge of −1 the extra electrons spread widely from each of the search's usual starting structures that settled in PBEsol, whose conduction band lies too low. A DX centre isn't ruled out.", "The levels on the other sites are only for information, and are from r²SCAN's energies, counted from HSE06's valence-band top. On O8 it costs 0.27 eV more in mid-gap, and has (+1/0) at 4.06 eV. On O7 it costs 0.35 eV more in mid-gap, and has (+1/0) at 4.03 eV.", "By this method an electron also traps itself in the perfect crystal, by 0.32 eV, so no more than the rest of its depth binds it to the defect.", "F₂ and O₂ are taken as no richer than at 1000 K and 1 bar, and all else is at 0 K. With the Fermi level less than 3.64 eV above the valence-band top its energy is below zero, so it would form until it had pushed the Fermi level back."]}, "run_times": {"this_property": ["Our DFT code, r²SCAN single point (44 atoms, 18 k-points): 28 s on 4 vCPUs (Intel Xeon 6975P-C).", "Our DFT code, HSE06 single point with band energies (44 atoms, 12 k-points, bands at 7 k-points): 14 min on 16 vCPUs (AMD EPYC).", "Our DFT code, r²SCAN single point with band energies (44 atoms, 36 k-points, bands at 4 k-points): 53 s on 4 vCPUs (AMD EPYC 9R45).", "Our DFT code, r²SCAN DFPT Γ-point phonons, permittivity and Born charges with their ground state (44 atoms, 18 k-points, further k-points of its own for the field's response): 3.8 min on 16 vCPUs (AMD EPYC).", "Our DFT code, r²SCAN DFPT Γ-point phonons with their ground state (44 atoms, 72 k-points): 27 min on 16 vCPUs (AMD EPYC).", "pydefect, finite-size charge corrections, 41 runs: 2 to 4 s each on 4 vCPUs, summing to 96 s.", "Its runs, timed or not, include those on the perfect crystal, and any on an element, but not those behind its hull of competing phases."]}}